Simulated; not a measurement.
{"formula": "K2NaZnB5O10", "space_group": "C2/c", "property": "electric field gradients and quadrupole couplings", "method": {"name": "r²SCAN", "program": "dft", "known_error": "In our tests on 74 crystals, 83 quadrupole couplings of various elements lay typically 10% from the measured ones, and within 25% four times in five, though small ones can be far off."}, "notes": ["The gradients are for atoms at rest. Vzz is the tensor's principal value of largest size. A coupling is the size of eQVzz/h, for the isotope's tabulated quadrupole moment Q (Stone, IAEA, INDC(NDS)-0833, 2021). A site's number counts its element's sites in the structure's order.", "The remaining notes are on the crystal's structure and ground state.", "The gap in r²SCAN is typically 20 to 30% too narrow, by our tests."], "caution": "Some of these results are doubtful; see the notes after them.", "structure": {"cell": {"a": 7.948, "b": 12.909, "c": 19.418, "beta": 99.77}, "sites": [["K", "8f", 0.0458, 0.0836, 0.4227], ["K", "8f", 0.0958, 0.4063, 0.9385], ["Na", "4e", 0, 0.3536, 0.25], ["Na", "4e", 0, 0.8547, 0.25], ["Zn", "8f", 0.1988, 0.3442, 0.1108], ["B", "8f", 0.0293, 0.1576, 0.5825], ["B", "8f", 0.1605, 0.3434, 0.4153], ["B", "8f", 0.216, 0.2724, 0.6693], ["B", "8f", 0.2335, 0.1729, 0.2037], ["B", "8f", 0.2361, 0.4606, 0.7055], ["O", "8f", 0.0275, 0.3801, 0.4418], ["O", "8f", 0.0534, 0.2238, 0.6386], ["O", "8f", 0.1253, 0.1234, 0.9473], ["O", "8f", 0.1426, 0.2747, 0.3602], ["O", "8f", 0.174, 0.1221, 0.5563], ["O", "8f", 0.2084, 0.3844, 0.6546], ["O", "8f", 0.2089, 0.1982, 0.1362], ["O", "8f", 0.2367, 0.0684, 0.2236], ["O", "8f", 0.2397, 0.4386, 0.1907], ["O", "8f", 0.2461, 0.2533, 0.7442]], "relaxed_in": "r²SCAN", "starting_structure": "a calculated one from the Materials Project"}, "values": {"sites": {"K1": {"Vzz_1e21_V_per_m2": -2.61, "asymmetry": 0.73, "isotope": "39K", "quadrupole_coupling_size_MHz": 3.8, "highest_NQR_line_MHz": 2.06}, "K2": {"Vzz_1e21_V_per_m2": -2.24, "asymmetry": 0.84, "isotope": "39K", "quadrupole_coupling_size_MHz": 3.27, "highest_NQR_line_MHz": 1.82}, "Na1": {"Vzz_1e21_V_per_m2": -1.0, "asymmetry": 0.63, "isotope": "23Na", "quadrupole_coupling_size_MHz": 2.51, "highest_NQR_line_MHz": 1.34}, "Na2": {"Vzz_1e21_V_per_m2": -1.36, "asymmetry": 0.15, "isotope": "23Na", "quadrupole_coupling_size_MHz": 3.43, "highest_NQR_line_MHz": 1.72}, "Zn": {"Vzz_1e21_V_per_m2": 2.44, "asymmetry": 0.85, "isotope": "67Zn", "quadrupole_coupling_size_MHz": 7.19, "highest_NQR_line_MHz": 1.95}, "B1": {"Vzz_1e21_V_per_m2": 2.5, "asymmetry": 0.52, "Vzz_axis": "at 90° to its shortest bond (to O)", "isotope": "11B", "quadrupole_coupling_size_MHz": 2.45, "highest_NQR_line_MHz": 1.28}, "B2": {"Vzz_1e21_V_per_m2": 2.5, "asymmetry": 0.53, "Vzz_axis": "at 90° to its shortest bond (to O)", "isotope": "11B", "quadrupole_coupling_size_MHz": 2.46, "highest_NQR_line_MHz": 1.28}, "B3": {"Vzz_1e21_V_per_m2": -0.38, "asymmetry": 0.35, "Vzz_axis": "at 51° to its shortest bond (to O)", "isotope": "11B", "quadrupole_coupling_size_MHz": 0.373, "highest_NQR_line_MHz": 0.19}, "B4": {"Vzz_1e21_V_per_m2": 2.49, "asymmetry": 0.52, "Vzz_axis": "along a", "isotope": "11B", "quadrupole_coupling_size_MHz": 2.44, "highest_NQR_line_MHz": 1.28}, "B5": {"Vzz_1e21_V_per_m2": 2.52, "asymmetry": 0.46, "Vzz_axis": "along a", "isotope": "11B", "quadrupole_coupling_size_MHz": 2.47, "highest_NQR_line_MHz": 1.28}, "O1": {"Vzz_1e21_V_per_m2": 4.95, "asymmetry": 0.83, "isotope": "17O", "quadrupole_coupling_size_MHz": 3.07, "highest_NQR_line_MHz": 0.834}, "O2": {"Vzz_1e21_V_per_m2": 8.49, "asymmetry": 0.39, "isotope": "17O", "quadrupole_coupling_size_MHz": 5.25, "highest_NQR_line_MHz": 1.53}, "O3": {"Vzz_1e21_V_per_m2": 4.75, "asymmetry": 0.85, "isotope": "17O", "quadrupole_coupling_size_MHz": 2.94, "highest_NQR_line_MHz": 0.796}, "O4": {"Vzz_1e21_V_per_m2": 8.45, "asymmetry": 0.31, "isotope": "17O", "quadrupole_coupling_size_MHz": 5.23, "highest_NQR_line_MHz": 1.54}, "O5": {"Vzz_1e21_V_per_m2": 7.66, "asymmetry": 0.44, "isotope": "17O", "quadrupole_coupling_size_MHz": 4.74, "highest_NQR_line_MHz": 1.37}, "O6": {"Vzz_1e21_V_per_m2": 8.5, "asymmetry": 0.1, "isotope": "17O", "quadrupole_coupling_size_MHz": 5.26, "highest_NQR_line_MHz": 1.57}, "O7": {"Vzz_1e21_V_per_m2": 5.79, "asymmetry": 0.29, "isotope": "17O", "quadrupole_coupling_size_MHz": 3.59, "highest_NQR_line_MHz": 1.06}, "O8": {"Vzz_1e21_V_per_m2": 7.5, "asymmetry": 0.44, "isotope": "17O", "quadrupole_coupling_size_MHz": 4.64, "highest_NQR_line_MHz": 1.34}, "O9": {"Vzz_1e21_V_per_m2": -7.32, "asymmetry": 0.72, "isotope": "17O", "quadrupole_coupling_size_MHz": 4.53, "highest_NQR_line_MHz": 1.26}, "O10": {"Vzz_1e21_V_per_m2": 8.68, "asymmetry": 0.24, "isotope": "17O", "quadrupole_coupling_size_MHz": 5.37, "highest_NQR_line_MHz": 1.59}}}, "ground_state": {"method": "r²SCAN", "program": "dft", "energy_above_hull_meV_per_atom": 1, "magnetic_order": "none"}, "notes_on_the_results": {"notes": ["By Löwdin's projections, B1's p orbital along the axis of Vzz holds 0.57 electrons, and the two across it 0.63 each on average; B2's p orbital along the axis of Vzz holds 0.56 electrons, and the two across it 0.62 each on average; B5's p orbital along the axis of Vzz holds 0.56 electrons, and the two across it 0.62 each on average. These counts move charge from anions to cations, so they compare only between sites with like neighbours, and to about 0.03 electron. In our tests an imbalance of under 0.2 electron followed the gradient poorly.", "Where the asymmetry is near 1, Vzz's sign and axis say little."]}, "run_times": {"this_property": ["r²SCAN single point with electric field gradients (76 atoms, 42 k-points): 38 s on 16 vCPUs (AMD EPYC).", "r²SCAN single point (76 atoms, 42 k-points): 71 s on 16 vCPUs (AMD EPYC).", "Together these used 29 vCPU-minutes."]}}